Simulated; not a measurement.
{"formula": "SrPbCdO2Br2", "space_group": "Cm", "property": "orbital make-up of the electronic states", "method": {"name": "r²SCAN, with Löwdin's projections of the states", "program": "our DFT code", "known_error": "In our tests on 61 crystals, our DFT code and VASP agreed within 0.05 eV on a centre and 1 point on a share nine times in ten, but another choice of orbitals often changes a share by 10 to 60% of itself, and typically moves a centre by 0.1 eV, or by 0.3 for an early metal's d and 0.7 for a metal's p."}, "notes": ["Our DFT code projects the states on free atoms' orbitals, made orthogonal by Löwdin's method, and our own script averages over energy, so counts and shares are approximate.", "A shell's centre is the mean energy of the middle 80% of its filled states, over all its element's atoms, and its marks are the means around their 10% and 90% points. Its count includes its share of the bonds, so a formally empty shell has one too.", "What a shell has below the lowest energy that is counted, as in the 2s bands of N, O and F, is left out, so its count can be short.", "In our tests against measurement (in arXiv:1505.05245 and arXiv:2007.11150), r²SCAN put the d states of Zn and Cd 1.6 to 3.2 eV too high.", "Energies are from the valence-band top, and states are counted down to −12 eV, or −17 for Pb 6s and Cd 4d. A shell may have gaps between its marks, so its centre is a mean and needn't be a level. Weight in a distant band can pull a mark far out, and the centre too.", "The shares of the highest filled and the lowest empty state are means over any states that are degenerate with them. Those within 0.3 eV can differ, since a flatter band nearby can outweigh that state.", "The rest of the states lies in shells that aren't named, such as most elements' outer s, or in no orbital, as between the atoms. Most metals' empty p shells aren't projected on, so their neighbours' counts and shares take in part of that weight.", "The empty d shell of Sr is projected on for the shares, and not for the counts.", "The d shell of Sr is wide enough to take in part of the neighbours' states, so its weight in the filled states can be too high.", "These states are calculated without spin–orbit coupling, which would split Br 4p and Pb 6p.", "The remaining notes are on the crystal's structure and ground state.", "The gap in r²SCAN is typically 20 to 30% too narrow, by our tests.", "With spin–orbit coupling a gap in r²SCAN is usually too narrow, so it needn't be nearer the real one than the gap without."], "structure": {"cell": {"a": 12.333, "b": 3.977, "c": 7.839, "beta": 122.19}, "sites": [["Sr", "2a", 0, 0, 0], ["Pb", "2a", 0.3858, 0, 0.5397], ["Cd", "2a", 0.1883, 0, 0.7487], ["O", "2a", 0.0013, 0, 0.6858], ["O", "2a", 0.3778, 0, 0.8226], ["Br", "2a", 0.6084, 0, 0.3999], ["Br", "2a", 0.7472, 0, 0.0646]], "relaxed_in": "r²SCAN", "starting_structure": "a calculated one from the Open Quantum Materials Database"}, "values": {"filled_shells": {"Pb 6s": {"electrons_per_atom": 1.8, "centre_eV": -5.64, "lower_mark_eV": -7.6, "upper_mark_eV": -0.4}, "Pb 6p": {"electrons_per_atom": 1.1, "centre_eV": -2.37, "lower_mark_eV": -3.9, "upper_mark_eV": -0.5}, "Cd 4d": {"electrons_per_atom": 9.9, "centre_eV": -7.29, "lower_mark_eV": -7.5, "upper_mark_eV": -6.4}, "O 2p": {"electrons_per_atom": 5.2, "centre_eV": -1.85, "lower_mark_eV": -4.6, "upper_mark_eV": -0.6}, "Br 4p": {"electrons_per_atom": 5.7, "centre_eV": -2.17, "lower_mark_eV": -3.6, "upper_mark_eV": -1.1}}, "shares_within_0.3_eV_of_the_valence_band_top_percent": {"O 2p": 53, "Br 4p": 20, "Pb 6s": 16, "Pb 6p": 5, "Cd 4d": 2, "Sr 4d": 1, "the rest": 3}, "shares_within_0.3_eV_of_the_conduction_band_bottom_percent": {"Pb 6p": 58, "O 2p": 7, "Br 4p": 6, "Sr 4d": 5, "Pb 6s": 1, "Cd 4d": 1, "the rest": 23}, "shares_of_the_highest_filled_state_percent": {"O 2p": 55, "Br 4p": 21, "Pb 6s": 17, "Cd 4d": 2, "Pb 6p": 1, "Sr 4d": 1, "the rest": 3}, "shares_of_the_lowest_empty_state_percent": {"Pb 6p": 63, "O 2p": 8, "Sr 4d": 6, "Br 4p": 3, "Cd 4d": 1, "the rest": 18}}, "ground_state": {"method": "r²SCAN", "program": "our DFT code", "energy_above_hull_meV_per_atom": 0, "magnetic_order": "none"}, "run_times": {"this_property": ["Our DFT code, r²SCAN single point with density of states, 2 runs (7 atoms, 7×7×7 k-mesh, 16×16×16 k-mesh for the density of states): 47 s to 1.9 min each on 16 vCPUs.", "Of these, the runs added for the analysis of the shells (methods run: r²SCAN) used 13 vCPU-minutes.", "Of these, the runs added for the analysis of the band edges (methods run: r²SCAN) used 31 vCPU-minutes.", "A calculation may also rest on runs that weren't added for it."]}}